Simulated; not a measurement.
{"formula": "Mg2InIrO6", "space_group": "R3", "property": "altermagnetism and spin splitting", "method": {"name": "r²SCAN", "program": "dft", "known_error": "Its classing of a given order agreed with a second analysis for all 137 antiferromagnets in our tests, so it is as sure as the calculated order and structure."}, "notes": ["These values belong to the calculated collinear order, which may well not be the real one, and another order would have others.", "The values leave out spin–orbit coupling.", "The remaining notes are on the crystal's structure and ground state.", "The magnetic orders were compared without spin–orbit coupling, which is strong on Ir, and can change which is lowest.", "r²SCAN can choose the wrong magnetic order, or give one to a crystal that really has none."], "caution": "The crystal's structure or ground state is in some doubt; see the notes after the results.", "structure": {"cell": {"a": 5.22, "c": 14.03}, "sites": [["Mg", "3a", 0, 0, 0], ["Mg", "3a", 0, 0, 0.4927], ["In", "3a", 0, 0, 0.209], ["Ir", "3a", 0, 0, 0.6963], ["O", "9b", 0.0121, 0.7154, 0.6049], ["O", "9b", 0.0256, 0.3394, 0.7658]], "relaxed_in": "r²SCAN", "starting_structure": "a calculated one from the Alexandria database"}, "values": {"is_altermagnet": false, "largest_spin_moment_within_a_sphere_μB": 0.81}, "ground_state": {"method": "r²SCAN", "program": "dft", "energy_above_hull_meV_per_atom": 74, "magnetic_order": "antiferromagnetic"}, "notes_on_the_results": {"notes": ["In the calculated order, spins are opposed in 2/3 of the Ir–Ir pairs at 5.22 Å and in 1/3 at 5.56 Å. The real crystal's pattern can be another.", "It isn't an altermagnet, since a translation takes one spin's atoms to the other's, which makes the two spins' bands the same at every k-point. None of the orders that were searched is one.", "The remaining notes are on the crystal's structure and ground state.", "In its magnetic order, a distortion strains the crystal by up to 0.8% and shifts atoms by up to 0.05 Å, which is averaged out in the structure that is given.", "Without a U, the gap in r²SCAN of a compound with moments on an open d shell can be several times too narrow.", "By the formula's charges, its Ir has four 5d electrons, and in an octahedron spin–orbit coupling usually leaves such an ion with no moment (J = 0). So the real crystal may well have no moments on Ir, and no order of them. In our tests K₂OsBr₆ and Ba₂YIrO₆ kept their moments even with the coupling, though both are really non-magnetic (Warzanowski et al., doi:10.1103/PhysRevB.108.125120, 2023; and Hammerath et al., arXiv:1707.06027, 2017)."]}}